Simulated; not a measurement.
{"formula": "GaAs", "space_group": "F-43m", "property": "the elastic constants, and the bulk, shear and Young's moduli, in HSE06", "method": {"name": "small strains in HSE06, starting from the crystal as relaxed in HSE06", "program": "dft", "run_in": "HSE06", "as_run": ["The DFT code strained the relaxed crystal in HSE06. Its stresses are corrected for a coarse k-mesh by runs of r²SCAN."], "in_general": "The crystal is relaxed in HSE06, with D3 dispersion if its ground state is in HSE06+D3 or has layers, chains or molecules, and strained slightly along each independent direction, in its magnetic order. Each cell's atoms are relaxed on a coarse k-mesh, and r²SCAN's change of stress on a fine one corrects for that, except in magnetic, correlated or nearly gapless insulators. The moduli are Hill's means at 0 K. The DFT code relaxes the crystal and each strained cell's atoms, and gives the stresses. Our own scripts combine them and fit the constants."}, "notes": ["The DFT code strained the relaxed crystal in HSE06. Its stresses are corrected for a coarse k-mesh by runs of r²SCAN."], "values": {"bulk_modulus_in_HSE06_in_GPa": 72, "shear_modulus_in_HSE06_in_GPa": 48, "Young's_modulus_in_HSE06_in_GPa": 117}, "structure": {"cell": {"a": 5.681}, "sites": [["Ga", "4a", 0, 0, 0], ["As", "4c", 0.25, 0.25, 0.25]], "relaxed_in": "HSE06", "starting_structure": "a measured one from the Crystallography Open Database"}, "notes_on_the_results": {"notes": ["Elastic constants in GPa (atoms relaxed under strains of about 1%): C₁₁ = 117, C₁₂ = 50.0, C₄₄ = 60.2.", "A polycrystal, by Hill's mean: bulk modulus 72.4 GPa, shear modulus 47.6 GPa, Young's modulus 117 GPa, Poisson's ratio 0.23.", "Held at the hybrid's lattice and not its own, and with its atoms relaxed, r²SCAN gives a bulk modulus of 69.9 GPa and a shear modulus of 47.3 GPa."]}, "run_times": {"this_calculation": ["r²SCAN relaxation in a fixed cell for the elastic constants, 3 runs (2 atoms, 10×10×10 k-mesh): from 3 s (1 step) to 45 s (3 steps) on 4 vCPUs (Intel Xeon), summing to 62 s.", "HSE06 relaxation in a fixed cell for the elastic constants, 2 runs (2 atoms, 6×6×6 k-mesh, 2 steps): 19 to 59 s each on 16 vCPUs (Intel Xeon).", "r²SCAN single point for the elastic constants, 4 runs (2 atoms): from 2 s (6×6×6 k-mesh) to 4 s (10×10×10 k-mesh) on 4 vCPUs (Intel Xeon), summing to 12 s.", "Together these used 26 vCPU-minutes."]}}